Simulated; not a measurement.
{"formula": "LaSc5Mg4", "space_group": "P4/mmm", "property": "altermagnetism and spin splitting", "method": {"name": "r²SCAN", "program": "dft", "known_error": "Its classing of a given order agreed with a second analysis for all 137 antiferromagnets in our tests, so it is as sure as the calculated order and structure."}, "notes": ["The remaining notes are on the crystal's structure and ground state.", "r²SCAN can give a metal moments that are too large, or that the real one lacks, and can choose the wrong order."], "structure": {"cell": {"a": 3.59, "c": 19.328}, "sites": [["La", "1a", 0, 0, 0], ["Sc", "1d", 0.5, 0.5, 0.5], ["Sc", "2h", 0.5, 0.5, 0.1248], ["Sc", "2h", 0.5, 0.5, 0.3138], ["Mg", "2g", 0, 0, 0.2198], ["Mg", "2g", 0, 0, 0.4067]], "relaxed_in": "r²SCAN", "starting_structure": "a calculated one from the Alexandria database"}, "values": {"is_altermagnet": false, "largest_spin_moment_within_a_sphere_μB": 0.43}, "ground_state": {"method": "r²SCAN", "program": "dft", "energy_above_hull_meV_per_atom": 54, "magnetic_order": "antiferromagnetic"}, "notes_on_the_results": {"notes": ["In the calculated order, spins are parallel out to 3.59 Å, and opposed in all of the Sc2–Sc2 pairs at 4.82 Å and in none of the Sc1–Sc1 pairs at 5.08 Å. An element's sites are numbered as they come in the structure. The real crystal's pattern can be another.", "It isn't an altermagnet, since a translation takes one spin's atoms to the other's, which makes the two spins' bands the same at every k-point. None of the orders that were searched is one."]}}